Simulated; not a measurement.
{"material": "amorphous BaO on SiGe₃", "family": "amorphous insulators on silicon, germanium and other cubic channels", "design": {"channel": "SiGe3", "host": "Ba", "guest": null, "share": 0.2, "nitrogen": 0}, "what": "one periodic stack of amorphous BaO and SiGe₃(001), with two interfaces", "formula": "Ba53Ge64O69Si24", "method": "A stack is periodic, with two abrupt interfaces on SiGe₃(001), and has no native oxide, interlayer, hydrogen or fixed charge. The insulator has just enough extra anions to take the electrons of the faces' cut bonds. The channel is an unstrained, ordered cell of eight atoms, and not a random alloy. The insulator was melted and quenched between the faces by the learned potential PET-MAD, with every mass set to 25 u, under restraints that keep the channel whole, its back bonds free of anions, the anions apart and the film unpolarised. Then r²SCAN relaxed it for up to about eight steps at one k-point, with the channel's inner planes held, and lined up the two sides by the potentials at their atoms. The insulator's edges are medians over 6 cells of the glass alone, which PET-MAD quenched and r²SCAN relaxed. They are from PBE0 with 1/ε∞ of exact exchange, in one snapshot of PET-MAD's zero-point and 300 K vibrations. The channel's edges are HSE06's at r²SCAN's lattice, with the valence edge raised as spin–orbit coupling raises r²SCAN's. The code is our DFT code, but for the channel's lattice and spin–orbit shift and the glass's ε∞, which are VASP's.", "check_against_measurements": {"summary": "This method failed its check, against internal photoemission from one group on 12 channels and photoemission from seven groups on silicon. Between channels, a change in the insulator's conduction edge over the channel's valence edge was 0.68 eV off (root mean square), where 0.5 was allowed and predicting no change gives 0.70. A change of insulator was 0.69 eV off for electrons, against 0.64, and 0.87 for holes, against 0.92. Without silica, both were about twice as far off as predicting no change. Against internal photoemission, the conduction edges of insulators other than silica lay 0.5 eV too low on silicon, on average, and 0.5 eV too high on germanium. Barriers for holes were 0.7 eV too high on average, and Al₂O₃'s and HfO₂'s on silicon 0.9 to 2.3 eV too high. Nine of the alloy channels weren't compared, SiGe among them. The channel's gap, which the barrier for electrons subtracts, is unchecked, as are the density, the permittivity and the bonds.", "properties": {}}, "caveats": ["The potential feels no long-range field, and it sets where the ions near the interface end up, and so the interface's dipole. Melting eight pairs again in r²SCAN moved their mean barriers by up to 0.7 eV, and the standard errors leave that out.", "A stack has a gap if r²SCAN gives it over 0.3 eV at its one k-point. The others are averaged in, and the mean is unsound if they are the majority.", "By our own rule, a cell is partly crystallised if its cations' strongest Bragg peak is over half a perfect crystal's. Glassy ones have 0.15 to 0.4 of it, and some lie between.", "The hybrid's gaps of these glasses can miss those of real films by about 2 eV either way. Silica's is 9.9 eV against a measured 8.9 (Afanas'ev and Stesmans, 2000)."], "this_stack": {"electron_barrier_ev": 1.317, "hole_barrier_ev": 1.562, "r2scan_gap_at_one_k_point_ev": 1.243}, "mean_of_all_stacks": {"electron_barrier_ev": 1.298, "hole_barrier_ev": 1.581, "percent_with_a_gap": 100.0}, "partly_crystallised": false, "strongest_bragg_peak_of_the_cations": 0.332, "mean_atom_of_the_channel_faces": {"bonds_to_insulator_anions": 2.0, "bonds_to_insulator_cations": 0.0, "bonds_along_the_face": 0.0, "share_with_under_four_bonds": 0.0}, "largest_force_left_ev_angstrom": 0.321, "quench_ps": 13.8, "structure_from_learned_potential": {"lattice_angstrom": [[11.229, 0.0, 0.0], [0.0, 11.229, 0.0], [0.0, 0.0, 38.958]], "sites_fractional": [["Ge", 0.0111, 0.0175, 0.359], ["Ge", 0.2328, 0.2474, 0.3568], ["Ge", 0.0288, 0.5089, 0.3598], ["Ge", 0.2395, 0.7317, 0.3602], ["Ge", 0.5204, 0.0139, 0.3601], ["Ge", 0.7383, 0.2319, 0.3609], ["Ge", 0.5176, 0.5182, 0.3591], ["Ge", 0.7338, 0.7506, 0.361], ["Ge", 0.3752, 0.1239, 0.3247], ["Ge", 0.375, 0.6231, 0.3229], ["Ge", 0.8705, 0.1224, 0.3228], ["Ge", 0.8759, 0.6247, 0.3273], ["Si", 0.1281, 0.3806, 0.3201], ["Si", 0.1298, 0.8777, 0.3251], ["Si", 0.6319, 0.3772, 0.3251], ["Si", 0.6282, 0.8809, 0.3226], ["Si", 0.2509, 0.9987, 0.289], ["Si", 0.2523, 0.5012, 0.2871], ["Si", 0.7494, 0.9991, 0.2874], ["Si", 0.7526, 0.5008, 0.2898], ["Ge", 0.999, 0.2515, 0.2881], ["Ge", 0.0014, 0.7519, 0.2902], ["Ge", 0.5027, 0.2534, 0.2896], ["Ge", 0.5015, 0.7535, 0.2885], ["Ge", 0.1264, 0.1236, 0.2522], ["Ge", 0.3736, 0.3764, 0.2522], ["Ge", 0.1264, 0.6236, 0.2522], ["Ge", 0.3736, 0.8764, 0.2522], ["Ge", 0.6264, 0.1236, 0.2522], ["Ge", 0.8736, 0.3764, 0.2522], ["Ge", 0.6264, 0.6236, 0.2522], ["Ge", 0.8736, 0.8764, 0.2522], ["Ge", 0.0014, 0.9986, 0.2154], ["Ge", 0.2486, 0.2514, 0.2154], ["Ge", 0.0014, 0.4986, 0.2154], ["Ge", 0.2486, 0.7514, 0.2154], ["Ge", 0.5014, 0.9986, 0.2154], ["Ge", 0.7486, 0.2514, 0.2154], ["Ge", 0.5014, 0.4986, 0.2154], ["Ge", 0.7486, 0.7514, 0.2154], ["Ge", 0.3736, 0.1236, 0.1793], ["Ge", 0.3736, 0.6236, 0.1793], ["Ge", 0.8736, 0.1236, 0.1793], ["Ge", 0.8736, 0.6236, 0.1793], ["Si", 0.1264, 0.3764, 0.1793], ["Si", 0.1264, 0.8764, 0.1793], ["Si", 0.6264, 0.3764, 0.1793], ["Si", 0.6264, 0.8764, 0.1793], ["Si", 0.2486, 0.9986, 0.1441], ["Si", 0.2486, 0.4986, 0.1441], ["Si", 0.7486, 0.9986, 0.1441], ["Si", 0.7486, 0.4986, 0.1441], ["Ge", 0.0014, 0.2514, 0.1441], ["Ge", 0.0014, 0.7514, 0.1441], ["Ge", 0.5014, 0.2514, 0.1441], ["Ge", 0.5014, 0.7514, 0.1441], ["Ge", 0.1264, 0.1236, 0.1081], ["Ge", 0.3736, 0.3764, 0.1081], ["Ge", 0.1264, 0.6236, 0.1081], ["Ge", 0.3736, 0.8764, 0.1081], ["Ge", 0.6264, 0.1236, 0.1081], ["Ge", 0.8736, 0.3764, 0.1081], ["Ge", 0.6264, 0.6236, 0.1081], ["Ge", 0.8736, 0.8764, 0.1081], ["Ge", 0.0017, 0.9981, 0.0703], ["Ge", 0.2495, 0.251, 0.0699], ["Ge", 0.9986, 0.5021, 0.0708], ["Ge", 0.2495, 0.75, 0.0708], ["Ge", 0.4981, 0.0021, 0.0708], ["Ge", 0.7486, 0.2514, 0.0712], ["Ge", 0.5031, 0.4968, 0.0699], ["Ge", 0.75, 0.7501, 0.0699], ["Ge", 0.37, 0.1226, 0.0323], ["Ge", 0.3696, 0.616, 0.0345], ["Ge", 0.8678, 0.1186, 0.0354], ["Ge", 0.8696, 0.6206, 0.0321], ["Si", 0.1266, 0.3809, 0.0355], ["Si", 0.1299, 0.8784, 0.0342], ["Si", 0.6332, 0.378, 0.0335], ["Si", 0.6265, 0.8799, 0.0359], ["Si", 0.2695, 0.9742, 0.997], ["Si", 0.2255, 0.5171, 0.9983], ["Si", 0.7264, 0.0166, 0.9995], ["Si", 0.7729, 0.4738, 0.9955], ["Ge", 0.985, 0.2633, 0.0034], ["Ge", 0.0171, 0.7387, 0.9992], ["Ge", 0.5206, 0.2366, 0.9989], ["Ge", 0.4864, 0.7631, 0.0029], ["O", 0.3931, 0.4074, 0.4709], ["Ba", 0.3923, 0.0372, 0.4988], ["O", 0.7207, 0.3943, 0.5485], ["Ba", 0.6897, 0.5308, 0.601], ["O", 0.8974, 0.6104, 0.8031], ["O", 0.6759, 0.1409, 0.8134], ["Ba", 0.9089, 0.2811, 0.6952], ["Ba", 0.2545, 0.2411, 0.9384], ["O", 0.2318, 0.0157, 0.9589], ["Ba", 0.0629, 0.7996, 0.4847], ["Ba", 0.5147, 0.7495, 0.4281], ["O", 0.9885, 0.7793, 0.956], ["Ba", 0.6641, 0.1307, 0.9183], ["Ba", 0.9917, 0.8158, 0.5884], ["O", 0.1283, 0.6222, 0.9892], ["Ba", 0.062, 0.0926, 0.5195], ["O", 0.5938, 0.4511, 0.8028], ["Ba", 0.8428, 0.9653, 0.7267], ["Ba", 0.7378, 0.8757, 0.5245], ["Ba", 0.1888, 0.7534, 0.7454], ["O", 0.011, 0.3047, 0.4951], ["Ba", 0.0256, 0.4562, 0.7662], ["O", 0.7684, 0.9424, 0.5858], ["Ba", 0.713, 0.6336, 0.7681], ["O", 0.1347, 0.9374, 0.804], ["Ba", 0.6845, 0.287, 0.7622], ["O", 0.2053, 0.8942, 0.5269], ["O", 0.6386, 0.3568, 0.6387], ["O", 0.624, 0.6346, 0.3699], ["Ba", 0.4307, 0.6599, 0.8405], ["O", 0.1199, 0.1363, 0.3674], ["Ba", 0.1258, 0.128, 0.7621], ["Ba", 0.4097, 0.8841, 0.9213], ["Ba", 0.3791, 0.4595, 0.7648], ["O", 0.7932, 0.2627, 0.4022], ["O", 0.8696, 0.0184, 0.4897], ["O", 0.5556, 0.7852, 0.7984], ["O", 0.5939, 0.1268, 0.4713], ["O", 0.1208, 0.1988, 0.8851], ["O", 0.5144, 0.75, 0.4931], ["Ba", 0.7475, 0.7481, 0.9367], ["O", 0.6301, 0.7002, 0.8827], ["O", 0.4852, 0.3256, 0.7164], ["O", 0.2939, 0.7582, 0.4021], ["O", 0.2658, 0.2904, 0.3986], ["Ba", 0.5435, 0.2913, 0.8481], ["Ba", 0.7729, 0.5434, 0.854], ["Ba", 0.6395, 0.9304, 0.8416], ["O", 0.2721, 0.4709, 0.9615], ["Ba", 0.5577, 0.5142, 0.5036], ["O", 0.0199, 0.8542, 0.7103], ["Ba", 0.504, 0.8304, 0.7357], ["O", 0.2019, 0.8295, 0.622], ["Ba", 0.4799, 0.2661, 0.4294], ["O", 0.7226, 0.7815, 0.7119], ["O", 0.1809, 0.6101, 0.4907], ["O", 0.2514, 0.8068, 0.8819], ["O", 0.0066, 0.538, 0.8848], ["O", 0.36, 0.1998, 0.6356], ["O", 0.4752, 0.9639, 0.4006], ["O", 0.752, 0.3142, 0.8797], ["Ba", 0.8792, 0.1623, 0.8389], ["Ba", 0.0392, 0.2362, 0.4327], ["O", 0.3103, 0.8734, 0.7034], ["O", 0.2052, 0.3059, 0.7916], ["Ba", 0.7585, 0.2417, 0.4997], ["O", 0.1184, 0.1985, 0.6987], ["O", 0.0348, 0.2144, 0.963], ["O", 0.4891, 0.2788, 0.9563], ["O", 0.4889, 0.045, 0.8823], ["Ba", 0.6004, 0.5193, 0.6886], ["Ba", 0.7811, 0.4951, 0.4133], ["Ba", 0.557, 0.1859, 0.6698], ["O", 0.2101, 0.0936, 0.463], ["Ba", 0.268, 0.3366, 0.681], ["O", 0.1305, 0.6235, 0.3728], ["O", 0.7539, 0.4606, 0.4715], ["O", 0.745, 0.7954, 0.4038], ["Ba", 0.2411, 0.0241, 0.8522], ["O", 0.9121, 0.7356, 0.5274], ["O", 0.2209, 0.6013, 0.806], ["Ba", 0.1504, 0.6485, 0.9206], ["O", 0.8302, 0.0158, 0.8846], ["O", 0.5292, 0.7251, 0.9608], ["Ba", 0.9096, 0.5025, 0.5161], ["O", 0.7785, 0.9678, 0.9638], ["O", 0.9119, 0.2141, 0.758], ["Ba", 0.1905, 0.4044, 0.8491], ["O", 0.0048, 0.4479, 0.4006], ["Ba", 0.241, 0.9898, 0.4109], ["Ba", 0.9283, 0.6513, 0.6887], ["Ba", 0.2457, 0.3732, 0.516], ["O", 0.4038, 0.4864, 0.554], ["O", 0.3725, 0.8729, 0.9904], ["O", 0.3929, 0.4516, 0.8774], ["Ba", 0.9283, 0.3637, 0.9182], ["O", 0.3382, 0.1779, 0.5441], ["O", 0.628, 0.118, 0.988], ["Ba", 0.1506, 0.9815, 0.6717], ["O", 0.9819, 0.9911, 0.4023], ["O", 0.8039, 0.471, 0.7241], ["Ba", 0.4727, 0.3057, 0.5831], ["O", 0.7878, 0.0925, 0.6748], ["O", 0.8469, 0.6772, 0.6286], ["Ba", 0.9928, 0.0062, 0.9327], ["O", 0.4361, 0.6267, 0.7252], ["O", 0.7296, 0.5224, 0.9589], ["O", 0.6231, 0.1284, 0.3747], ["O", 0.5389, 0.6701, 0.6388], ["O", 0.0373, 0.0596, 0.5903], ["O", 0.8753, 0.3728, 0.9868], ["Ba", 0.3299, 0.7034, 0.5343], ["Ba", 0.6905, 0.8314, 0.642], ["Ba", 0.4992, 0.5024, 0.9341], ["O", 0.1239, 0.5427, 0.7138], ["Ba", 0.7568, 0.0157, 0.4312], ["O", 0.4809, 0.4893, 0.4018], ["Ba", 0.2573, 0.0361, 0.5911], ["Ba", 0.8418, 0.1289, 0.6075], ["Ba", 0.3278, 0.6976, 0.6587], ["Ba", 0.2483, 0.5249, 0.4316], ["Ba", 0.0661, 0.7345, 0.8313]]}, "structure_after_r2scan": {"lattice_angstrom": [[11.229, 0.0, 0.0], [0.0, 11.229, 0.0], [0.0, 0.0, 38.958]], "sites_fractional": [["Ge", 0.015, 0.0169, 0.3608], ["Ge", 0.2281, 0.2499, 0.3568], ["Ge", 0.0206, 0.5132, 0.3597], ["Ge", 0.236, 0.7313, 0.3601], ["Ge", 0.5135, 0.0174, 0.36], ["Ge", 0.7341, 0.2287, 0.3609], ["Ge", 0.5161, 0.5153, 0.3586], ["Ge", 0.7285, 0.7496, 0.3609], ["Ge", 0.3724, 0.1287, 0.3246], ["Ge", 0.3716, 0.621, 0.3232], ["Ge", 0.8703, 0.1192, 0.324], ["Ge", 0.8719, 0.6278, 0.3269], ["Si", 0.1217, 0.3812, 0.3206], ["Si", 0.1292, 0.8787, 0.3255], ["Si", 0.632, 0.3772, 0.3248], ["Si", 0.6242, 0.8825, 0.3232], ["Si", 0.2503, 0.0, 0.289], ["Si", 0.2494, 0.499, 0.287], ["Si", 0.7488, 0.9979, 0.2876], ["Si", 0.7521, 0.5012, 0.2892], ["Ge", 0.997, 0.2496, 0.2881], ["Ge", 0.0016, 0.7524, 0.29], ["Ge", 0.5033, 0.2535, 0.2891], ["Ge", 0.5, 0.7521, 0.2886], ["Ge", 0.1264, 0.1236, 0.2522], ["Ge", 0.3736, 0.3764, 0.2522], ["Ge", 0.1264, 0.6236, 0.2522], ["Ge", 0.3736, 0.8764, 0.2522], ["Ge", 0.6264, 0.1236, 0.2522], ["Ge", 0.8736, 0.3764, 0.2522], ["Ge", 0.6264, 0.6236, 0.2522], ["Ge", 0.8736, 0.8764, 0.2522], ["Ge", 0.0014, 0.9986, 0.2154], ["Ge", 0.2486, 0.2514, 0.2154], ["Ge", 0.0014, 0.4986, 0.2154], ["Ge", 0.2486, 0.7514, 0.2154], ["Ge", 0.5014, 0.9986, 0.2154], ["Ge", 0.7486, 0.2514, 0.2154], ["Ge", 0.5014, 0.4986, 0.2154], ["Ge", 0.7486, 0.7514, 0.2154], ["Ge", 0.3736, 0.1236, 0.1793], ["Ge", 0.3736, 0.6236, 0.1793], ["Ge", 0.8736, 0.1236, 0.1793], ["Ge", 0.8736, 0.6236, 0.1793], ["Si", 0.1264, 0.3764, 0.1793], ["Si", 0.1264, 0.8764, 0.1793], ["Si", 0.6264, 0.3764, 0.1793], ["Si", 0.6264, 0.8764, 0.1793], ["Si", 0.2486, 0.9986, 0.1441], ["Si", 0.2486, 0.4986, 0.1441], ["Si", 0.7486, 0.9986, 0.1441], ["Si", 0.7486, 0.4986, 0.1441], ["Ge", 0.0014, 0.2514, 0.1441], ["Ge", 0.0014, 0.7514, 0.1441], ["Ge", 0.5014, 0.2514, 0.1441], ["Ge", 0.5014, 0.7514, 0.1441], ["Ge", 0.1264, 0.1236, 0.1081], ["Ge", 0.3736, 0.3764, 0.1081], ["Ge", 0.1264, 0.6236, 0.1081], ["Ge", 0.3736, 0.8764, 0.1081], ["Ge", 0.6264, 0.1236, 0.1081], ["Ge", 0.8736, 0.3764, 0.1081], ["Ge", 0.6264, 0.6236, 0.1081], ["Ge", 0.8736, 0.8764, 0.1081], ["Ge", 0.0023, 0.9977, 0.071], ["Ge", 0.2498, 0.251, 0.0707], ["Ge", 0.9997, 0.501, 0.0715], ["Ge", 0.25, 0.7499, 0.0709], ["Ge", 0.499, 0.0009, 0.0713], ["Ge", 0.7493, 0.2507, 0.0718], ["Ge", 0.5035, 0.4967, 0.0703], ["Ge", 0.7498, 0.7491, 0.0707], ["Ge", 0.3717, 0.1239, 0.0334], ["Ge", 0.3715, 0.6171, 0.0345], ["Ge", 0.87, 0.1193, 0.0363], ["Ge", 0.8693, 0.6187, 0.0335], ["Si", 0.1274, 0.3799, 0.0362], ["Si", 0.1292, 0.8786, 0.0346], ["Si", 0.6337, 0.3766, 0.0342], ["Si", 0.6272, 0.8778, 0.0364], ["Si", 0.2709, 0.9773, 0.9986], ["Si", 0.2261, 0.5173, 0.9992], ["Si", 0.7294, 0.0154, 0.0011], ["Si", 0.7743, 0.472, 0.9968], ["Ge", 0.9869, 0.2628, 0.004], ["Ge", 0.0158, 0.7356, 0.0009], ["Ge", 0.5234, 0.2345, 0.9996], ["Ge", 0.4863, 0.7649, 0.0024], ["O", 0.3942, 0.4242, 0.4705], ["Ba", 0.3968, 0.0224, 0.5015], ["O", 0.6733, 0.3663, 0.5517], ["Ba", 0.7233, 0.498, 0.604], ["O", 0.9045, 0.5876, 0.8037], ["O", 0.6727, 0.1175, 0.8151], ["Ba", 0.8939, 0.2481, 0.6922], ["Ba", 0.2597, 0.2468, 0.9374], ["O", 0.233, 0.0212, 0.9608], ["Ba", 0.0122, 0.7969, 0.4751], ["Ba", 0.5113, 0.7524, 0.4273], ["O", 0.9807, 0.7707, 0.9579], ["Ba", 0.6667, 0.1143, 0.9193], ["Ba", 0.9822, 0.8111, 0.584], ["O", 0.1283, 0.6216, 0.9907], ["Ba", 0.053, 0.0797, 0.5191], ["O", 0.5848, 0.4333, 0.8048], ["Ba", 0.8434, 0.9301, 0.7277], ["Ba", 0.7184, 0.866, 0.5235], ["Ba", 0.2101, 0.6852, 0.739], ["O", 0.9991, 0.2882, 0.4929], ["Ba", 0.0084, 0.4222, 0.7655], ["O", 0.7559, 0.9219, 0.5856], ["Ba", 0.7169, 0.6103, 0.7691], ["O", 0.0773, 0.9627, 0.8134], ["Ba", 0.6845, 0.26, 0.7635], ["O", 0.1779, 0.8886, 0.5094], ["O", 0.6961, 0.3264, 0.6459], ["O", 0.6178, 0.6357, 0.3698], ["Ba", 0.4572, 0.6159, 0.8343], ["O", 0.1272, 0.1309, 0.3701], ["Ba", 0.1129, 0.1043, 0.7611], ["Ba", 0.3854, 0.8821, 0.9212], ["Ba", 0.3819, 0.4145, 0.7657], ["O", 0.7952, 0.2567, 0.4015], ["O", 0.8672, 0.9926, 0.4882], ["O", 0.5675, 0.7684, 0.7965], ["O", 0.5909, 0.1136, 0.4726], ["O", 0.0986, 0.1956, 0.8867], ["O", 0.4946, 0.7552, 0.4916], ["Ba", 0.744, 0.7473, 0.9356], ["O", 0.6231, 0.6562, 0.8844], ["O", 0.4902, 0.2938, 0.7177], ["O", 0.2921, 0.7564, 0.4017], ["O", 0.2541, 0.3106, 0.397], ["Ba", 0.5475, 0.269, 0.8512], ["Ba", 0.7857, 0.5216, 0.8562], ["Ba", 0.6301, 0.9158, 0.8422], ["O", 0.2723, 0.4706, 0.9625], ["Ba", 0.5507, 0.5201, 0.5071], ["O", 0.0231, 0.8107, 0.7139], ["Ba", 0.5058, 0.8002, 0.7328], ["O", 0.2109, 0.8289, 0.6137], ["Ba", 0.4559, 0.2549, 0.4325], ["O", 0.7218, 0.746, 0.7117], ["O", 0.132, 0.5902, 0.4849], ["O", 0.1944, 0.8374, 0.8887], ["O", 0.0051, 0.5289, 0.8849], ["O", 0.3665, 0.2095, 0.6358], ["O", 0.4639, 0.9652, 0.3997], ["O", 0.7543, 0.2939, 0.8815], ["Ba", 0.8877, 0.1192, 0.8383], ["Ba", 0.0325, 0.2467, 0.4303], ["O", 0.3181, 0.8253, 0.6949], ["O", 0.1935, 0.2838, 0.7916], ["Ba", 0.7478, 0.2438, 0.5015], ["O", 0.1071, 0.1554, 0.695], ["O", 0.039, 0.2097, 0.9646], ["O", 0.4891, 0.2746, 0.9573], ["O", 0.4838, 0.034, 0.8846], ["Ba", 0.6011, 0.4924, 0.6905], ["Ba", 0.7597, 0.4857, 0.4137], ["Ba", 0.5607, 0.1664, 0.6683], ["O", 0.2593, 0.1374, 0.4613], ["Ba", 0.257, 0.3088, 0.6842], ["O", 0.1227, 0.6275, 0.3727], ["O", 0.7468, 0.4585, 0.4732], ["O", 0.7439, 0.7954, 0.4036], ["Ba", 0.2202, 0.0387, 0.8536], ["O", 0.8928, 0.7266, 0.5258], ["O", 0.2324, 0.595, 0.8069], ["Ba", 0.138, 0.6469, 0.9212], ["O", 0.8181, 0.9819, 0.8863], ["O", 0.5241, 0.7286, 0.9599], ["Ba", 0.9329, 0.5035, 0.5092], ["O", 0.7839, 0.9648, 0.9661], ["O", 0.9042, 0.1877, 0.7574], ["Ba", 0.1831, 0.4048, 0.8473], ["O", 0.9885, 0.4549, 0.4002], ["Ba", 0.2355, 0.9845, 0.418], ["Ba", 0.9263, 0.6193, 0.6895], ["Ba", 0.2431, 0.3448, 0.5105], ["O", 0.3647, 0.4862, 0.5508], ["O", 0.3727, 0.8757, 0.9916], ["O", 0.3828, 0.421, 0.8788], ["Ba", 0.9349, 0.3435, 0.9175], ["O", 0.3345, 0.1678, 0.5469], ["O", 0.6304, 0.1157, 0.9896], ["Ba", 0.1413, 0.9344, 0.6723], ["O", 0.9865, 0.9885, 0.4041], ["O", 0.8041, 0.4416, 0.7272], ["Ba", 0.4614, 0.3185, 0.5814], ["O", 0.778, 0.0485, 0.6752], ["O", 0.8672, 0.6706, 0.6284], ["Ba", 0.0018, 0.9921, 0.9316], ["O", 0.4377, 0.5924, 0.7302], ["O", 0.7258, 0.5252, 0.9614], ["O", 0.6147, 0.132, 0.3752], ["O", 0.5606, 0.6244, 0.636], ["O", 0.0214, 0.0553, 0.5864], ["O", 0.8767, 0.3721, 0.9874], ["Ba", 0.2885, 0.6933, 0.5246], ["Ba", 0.6975, 0.8072, 0.6417], ["Ba", 0.5048, 0.5017, 0.932], ["O", 0.1222, 0.4968, 0.7123], ["Ba", 0.7514, 0.0193, 0.4314], ["O", 0.486, 0.4774, 0.4008], ["Ba", 0.2459, 0.0573, 0.5967], ["Ba", 0.8238, 0.1115, 0.6077], ["Ba", 0.3398, 0.6838, 0.643], ["Ba", 0.2451, 0.5269, 0.4294], ["Ba", 0.0667, 0.7331, 0.8291]]}, "definitions": "The barrier for holes is the channel's valence edge less the insulator's, and that for electrons is the insulator's conduction edge less the channel's. By our own rule, the glass's valence edge passes over one filled level for every 20 anions, which in oxides usually puts it 0.2 to 0.7 eV under the highest, and with nitrogen can put it further. Its conduction edge passes over up to as many empty levels that are spread over fewer than ten atoms.", "run_times": ["r²SCAN and HSE06 on the channel's crystal in our DFT code (8 atoms): 227 s on 16 vCPUs (AMD EPYC).", "melt, quench and vibrations of the glass with PET-MAD, 6 runs (88 atoms): 935 to 1,506 s each on 4 vCPUs (AMD EPYC).", "r²SCAN relaxation of the glass in our DFT code, 6 runs (88 atoms): 201 to 2,735 s each on 16 vCPUs (AMD EPYC, Intel Xeon).", "levels of the glass in our DFT code, once with HSE06 and twice with dielectric-dependent PBE0, 6 runs (88 atoms): 299 to 526 s each on 16 vCPUs (AMD EPYC, Intel Xeon).", "melt and quench of the insulator on the channel with PET-MAD, 10 runs (210 atoms): 761 to 1,339 s each on 16 vCPUs (AMD EPYC, Intel Xeon).", "r²SCAN relaxation of the stack in our DFT code, 10 runs (210 atoms): 324 to 861 s each on 16 vCPUs (AMD EPYC, Intel Xeon)."]}